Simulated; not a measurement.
{"formula": "Ni3Rh", "space_group": "C2/m", "property": "optical response and colour of a metal", "method": {"name": "r²SCAN", "program": "dft", "known_error": "In our tests on 21 metals, its reflectance near 633 nm missed the measured one by 4 percentage points in the median, but by 19 to 28 in copper, TiN and AuAl₂, and in an earlier test by 38 in VN."}, "notes": ["The spectrum is that of independent particles, without local fields or spin–orbit coupling. The free electrons' damping isn't calculated, but taken as 0.1 eV. The transitions between bands are smeared by 0.1 eV, and their lifetimes, which would smooth peaks and dips, are left out.", "A reflectance is a flat surface's at normal incidence, and the colour is that of its mirror reflection in daylight. They and ε are means over polarisations. The film is free-standing and has that mean ε, and the sunlight is AM1.5G. The sphere is far smaller than the wavelength, and a value for a range is a mean over photon energy.", "These are the figures of the magnetic order that is given, and can change much with that order. The plasma energy and colour can be far off if the moments are false.", "The lowest plasmon is taken as the first energy at which ε₁ rises through zero with an ε₂ under 2, or under 5 if that zero is sharp.", "The remaining notes are on the crystal's structure and ground state.", "r²SCAN can give a metal moments that are too large, or that the real one lacks, and can choose the wrong order."], "caution": "The crystal's structure or ground state is in some doubt; see the notes after the results.", "structure": {"cell": {"a": 8.384, "b": 2.563, "c": 4.367, "beta": 100.49}, "sites": [["Ni", "2a", 0, 0, 0], ["Ni", "4i", 0.252, 0, 0.7569], ["Rh", "2d", 0, 0.5, 0.5]], "relaxed_in": "r²SCAN", "starting_structure": "a calculated one from the Alexandria database"}, "values": {"unscreened_plasma_energy_of_free_electrons_eV": 6.12, "least_unscreened_plasma_energy_over_polarisations_eV": 5.46, "polarisation_of_plasmon_and_onset": "in the direction in which the crystal conducts best", "lowest_plasmon_eV": null, "interband_onset_eV": null, "reflectance_percent": {"450 nm": 71, "550 nm": 69, "633 nm": 70, "650 nm": 70}, "permittivity_at_633_nm": {"ε1": -15, "ε2": 28}, "interband_ε2": {"0.5 eV": 100, "0.75 eV": 63, "1 eV": 51, "1.25 eV": 45, "1.5 eV": 38, "2 eV": 27, "3 eV": 12, "5 eV": 4.7}, "plasmonic_quality_−ε1/ε2_at_633_nm": 0.55, "colour_CIELAB": {"L*": 87, "a*": 0, "b*": -1, "C*": 1}, "sunlight_absorbed_by_an_opaque_piece_percent": 26, "daylight_through_a_10_nm_film_percent": 15, "width_of_hyperbolic_range_eV": 0.0, "absorption_of_a_small_sphere_in_water_um2_per_um3": {"400 to 700 nm": 11, "700 to 1350 nm": 2.9}, "mean_interband_ε2_from_800_to_2500_nm": 55}, "ground_state": {"method": "r²SCAN", "program": "dft", "energy_above_hull_meV_per_atom": 17, "magnetic_order": "ferromagnetic"}, "notes_on_the_results": {"notes": ["The free electrons' plasma energy is 6.12 eV (6.7 along b, 6.2 at 3° from c and 5.5 nearly perpendicular to the bc plane). The plasmon is given for light polarised in the direction in which the crystal conducts best. That polarisation's ε₁ first rises through zero at 8.64 eV, but with an ε₂ of 2.5 that is too damped to count as a plasmon. With such a loss a zero counts only if its width is under a fifth of its energy, and this one's width is more than that energy. That polarisation has no plasmon up to 24 eV.", "For light polarised in the direction in which the crystal conducts best, the ε₂ of the transitions between bands is already over 1 at 0.3 eV, the lowest energy that is looked at, so no onset is given.", "The absorption of a small sphere of it in water has no strong, clear peak between 0.5 and 5 eV, but rises to 111 μm² per μm³ by 5 eV. The sphere's plasmon needs ε₁ near −3.5 and a small ε₂.", "The remaining notes are on the crystal's structure and ground state.", "Another structure of this formula, one built by analogy with a form of RhPt₃, in space group I4/mmm, lies 15 meV per atom below the crystal.", "The ground state leaves out spin–orbit coupling, which is strong on Rh, and can change or remove the moments, and with them the order and any gap."]}, "run_times": {"this_property": ["r²SCAN single point with independent-particle optics (4 atoms, 5,184 k-points, 2,592-point k-mesh for the optics, 75 bands, k·p interpolation between the k-points, spin-polarised): 2.0 min on 16 vCPUs (Intel Xeon)."]}}